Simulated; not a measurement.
{"material": "amorphous Si₇₃Al₁₇Ge₁₀ oxide", "nominal_atomic_percent": {"Al": 5.83, "Ge": 3.43, "O": 65.69, "Si": 25.04}, "how_its_cells_were_made": "The learned potential PET-MAD-S 1.6 cooled 6 melts of about 100 atoms (starting temperature 4200 to 4500 K) at 93 to 99 K/ps, with its pressure corrected to DFT's, to 45% of their starting temperature, and then to 300 K in a few ps. VASP, in r²SCAN+rVV10 without spin, then relaxed each glass's atoms and volume at 0 K. Springs kept the hot anions from pairing. So fast a quench leaves more disorder than a real glass has, and the composition may really crystallise or unmix.", "cells": 6, "density": {"method": "The volume that VASP's r²SCAN+rVV10 gave after the learned potential's quench.", "known_error": "It was 4% from the measured density (root mean square) in 45 oxide glasses and dense films.", "caution": "Some of these results are doubtful; see the notes after them.", "g_per_cm3": 2.43, "notes_on_the_results": {"caution": ["In cells 2 and 6, 10 to 12% of the volume lies over 2.2 Å from any atom, where another cell of this glass has 2%. Such holes can put the density, the conductivity and the dielectric constants far under a dense film's."]}}, "thermal_conductivity": {"method": "Calculated by the harmonic theory of Allen and Feldman, in r²SCAN+rVV10 without spin, by our plane-wave PAW DFT code. That relaxed each cell's atoms again at its volume, to 0.003 eV/Å, and found its force constants by perturbation theory, at 500 eV and Γ. They were interpolated to 4×4×4 wavevectors, with the long-ranged forces of the Born charges. A mode's diffusivity sums its couplings to the others by the heat flux, and we gave that sum's delta function a Gaussian's standard deviation of 1.4 to 1.5 meV, which is four spacings of the lower half of the modes. The modes have Bose–Einstein statistics, and the structure is frozen at every temperature. Anharmonicity, the long free paths of sound waves, any electrons' heat and a film's interfaces are left out.", "known_error": "It usually reads low, and it failed its check on films. For about 55 bulk oxide glasses at room temperature, it gave a median 0.8 of the measured value, and 0.65 to 1.1 for eight in ten. About a quarter of those were measured as diffusivities, which we multiplied by our own heat capacities. For 19 oxide and nitride films the median was 0.8 too, but that range was 0.5 to 1.6, and it predicted the changes between one laboratory's films no better than assuming none. In–Zn and In–Ga–Zn oxides read 0.45 to 0.75, and no oxide of Hf or Zr could be checked. Other temperatures are nearly unchecked, and the cold values can be much lower still, as Si₃N₄'s was at 100 K.", "numerical_tests": "In tests on three to fourteen oxide cells each, other k-points, a higher cutoff or HSE06 moved the value at 300 K by under 2%. Twice the atoms moved Al₂O₃'s by 2%, and SiO₂'s by −1 ± 8%. VASP's force constants, with our own sum, agreed within 3% in two cells.", "at_300_k_w_per_m_k": 0.862, "its_standard_error_over_the_cells": 0.04, "by_cell_at_300_k_w_per_m_k": {"1": 0.959, "2": 0.773, "3": 0.975, "4": 0.834, "5": 0.876, "6": 0.756}, "thermal_diffusivity_at_300_k_mm2_per_s": 0.502, "by_temperature_w_per_m_k": {"100 K": 0.441, "150 K": 0.607, "200 K": 0.72, "250 K": 0.801, "300 K": 0.862, "400 K": 0.945, "500 K": 0.997, "600 K": 1.03}}, "minimum_thermal_conductivity": {"method": "Cahill and Pohl's formula, for comparison, with the speeds of sound from Voigt's averages of VASP's r²SCAN+rVV10 elastic constants. For those a learned potential proposed how the ions follow a strain.", "known_error": "For about 75 oxides and nitrides, the value at 300 K was a median 1.0 times the measured one, and 0.7 to 1.6 for eight in ten. Such cells' Young's moduli average about a fifth under the measured ones, so the speeds are probably a tenth low.", "longitudinal_and_transverse_speeds_km_per_s": [5.63, 3.36], "at_300_k_w_per_m_k": 1.0, "at_high_temperature_w_per_m_k": 1.1}, "thermodynamics": {"method": "Our harmonic sums over the same r²SCAN+rVV10 modes of our DFT code, at constant volume.", "known_error": "They weren't checked against measurements. They leave out anharmonicity, expansion, the glass transition and the configurational entropy.", "heat_capacity_j_per_g_k": {"100 K": 0.257, "150 K": 0.401, "200 K": 0.521, "250 K": 0.621, "300 K": 0.705, "400 K": 0.832, "500 K": 0.918, "600 K": 0.977}, "vibrational_entropy_at_300_k_j_per_k_and_mole_of_atoms": 14.7, "zero_point_energy_mev_per_atom": 100.0}, "vibrations": {"method": "Our sums over the same harmonic r²SCAN+rVV10 modes and Allen–Feldman diffusivities of our DFT code, with the cells pooled. A participation ratio is 1 where all atoms share a mode's energy equally.", "known_error": "They weren't checked against measurements. In four cells of various glasses, VASP's wavenumbers agreed within about 5 cm⁻¹ (root mean square). So small a cell describes the lowest band poorly, and overstates a localised mode's participation ratio.", "columns": ["per cent of the modes", "their mean diffusivity in mm²/s", "per cent of the conductivity at 300 K", "their mean participation ratio at Γ", "per cent of the infrared intensity at Γ, by the Born charges of every cell"], "by_wavenumber_per_cm": {"0 to 100": [6.4, 0.906, 18.7, 0.45, 0.1], "100 to 200": [11.9, 0.761, 28.4, 0.49, 0.5], "200 to 300": [12.8, 0.566, 21.1, 0.47, 1.9], "300 to 400": [13.2, 0.405, 14.0, 0.47, 5.0], "400 to 500": [11.0, 0.306, 7.7, 0.43, 9.7], "500 to 600": [5.9, 0.253, 2.8, 0.34, 3.8], "600 to 700": [5.9, 0.294, 2.7, 0.31, 4.3], "700 to 800": [7.5, 0.237, 2.2, 0.29, 7.0], "800 to 900": [5.6, 0.124, 0.7, 0.17, 7.2], "900 to 1000": [3.2, 0.062, 0.1, 0.08, 10.6], "1000 to 1100": [7.7, 0.172, 0.7, 0.18, 33.9], "1100 to 1200": [7.0, 0.249, 0.7, 0.18, 13.5], "1200 to 1300": [1.9, 0.177, 0.1, 0.08, 2.3]}}, "dielectric_response": {"method": "Perturbation theory in r²SCAN+rVV10 by our DFT code, on a shifted 2×2×2 mesh, with the ions' part from the harmonic modes at Γ. One soft mode can dominate that part in a cell, so these are medians over every cell.", "known_error": "These weren't themselves checked against measurements. In 356 oxide cells both constants were a median 2% above those of a method in VASP, whose static constant erred by about 25% against measured oxides. That one was 1.6 to 1.8 times too high for five of nine films with much La or Zr, and only 0.4 to 0.6 of the four highest measured constants, those of Nb₂O₅, SrTa₂O₆, LaLuO₃ and a bismuth borate.", "electronic_dielectric_constant": 2.26, "static_dielectric_constant": 4.36, "mean_born_charges_e": {"Al": 2.64, "Ge": 3.1, "O": -1.62, "Si": 3.21}}, "run_times": ["r²SCAN+rVV10 relaxation, perturbation theory with a field and Allen–Feldman sums in our DFT code, 6 runs (99 to 102 atoms): 352 to 816 s each on 16 vCPUs (AMD EPYC)."]}